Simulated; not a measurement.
{"formula": "Y2AlVO6", "space_group": "P2_1/c", "property": "electronic permittivity and Born charges", "method": {"name": "HSE06 perturbation theory, with the ions held, on the structure from r²SCAN+U (U = 1 eV on V), in its magnetic order and averaged over that order's domains", "program": "dft", "known_error": "In our tests of HSE06 on 15 magnetic insulators, beside four in which it gave no value or didn't finish, the electronic permittivity was typically 6% from the measured one, and no crystal's mean error was much over 10%, except in two compounds of Eu, whose values were 20 and 51% too high."}, "notes": ["The indices and the reflectance, at normal incidence, hold well below the gap and above the vibrations, and the polarisability is by Clausius and Mossotti's relation. A single permittivity is a mean over directions, and the single index and the reflectance follow from the mean electronic permittivity. The principal indices are listed lowest first, and the birefringence is their spread.", "Tensors have x along a and y in the plane of a and b, and a Born tensor is that of the atom at its site's listed position, with a row for each direction of the field. An element's sites are numbered in the structure's order.", "The structure's stability wasn't tested in HSE06.", "The remaining notes are on the crystal's structure and ground state.", "In our tests on oxides, the gap in r²SCAN with a U missed measured ones by 0.5 eV on average, and was about as often too wide as too narrow.", "r²SCAN+U can choose the wrong magnetic order, or give one to a crystal that really has none."], "caution": "The crystal's structure or ground state is in some doubt; see the notes after the results.", "structure": {"cell": {"a": 5.244, "b": 5.482, "c": 9.107, "beta": 124.97}, "sites": [["Y", "4e", 0.2314, 0.0631, 0.749], ["Al", "2a", 0, 0, 0], ["V", "2d", 0.5, 0, 0.5], ["O", "4e", 0.1319, 0.211, 0.4459], ["O", "4e", 0.2475, 0.6963, 0.4502], ["O", "4e", 0.3438, 0.0309, 0.2441]], "relaxed_in": "r²SCAN+U (U = 1 eV on V)", "starting_structure": "a calculated one from the Alexandria database"}, "values": {"electronic_permittivity": 4.12, "refractive_index": 2.03, "principal_refractive_indices": [2.024, 2.029, 2.038], "birefringence": 0.014, "reflectance_below_the_gap": 0.116, "electronic_polarisability_Å3_per_formula_unit": 13.1, "electronic_permittivity_tensor": [[4.11, 0, 0.01], [0, 4.15, 0], [0.01, 0, 4.1]], "born_charges_e": [{"site": "Y", "mean": 3.86, "tensor": [[3.97, 0.16, 0.1], [0.11, 3.92, 0.06], [-0.05, 0.2, 3.71]]}, {"site": "Al", "mean": 3.34, "tensor": [[3.25, 0.12, -0.2], [-0.09, 3.41, 0.04], [0.13, 0.06, 3.35]]}, {"site": "V", "mean": 3.22, "tensor": [[2.92, 0.32, -0.15], [0.44, 3.34, 0], [-0.02, 0.07, 3.42]]}, {"site": "O1", "mean": -2.33, "tensor": [[-2.44, 0.25, 0.06], [0.22, -2.44, -0.03], [-0.02, -0.06, -2.12]]}, {"site": "O2", "mean": -2.41, "tensor": [[-2.34, -0.36, -0.17], [-0.37, -2.77, -0.27], [-0.14, -0.24, -2.12]]}, {"site": "O3", "mean": -2.4, "tensor": [[-2.27, 0.26, 0.19], [0.28, -2.08, 0.07], [0.16, 0.13, -2.85]]}]}, "ground_state": {"method": "r²SCAN+U", "program": "dft", "energy_above_hull_meV_per_atom": 6, "magnetic_order": "antiferromagnetic", "kind_of_order_is_decided_in_this_method": false}, "notes_on_the_results": {"notes": ["The remaining notes are on the crystal's structure and ground state.", "The magnetic order is undecided, since the lowest states are too close to rank with confidence.", "The gap depends on the order: in r²SCAN+U and on the same k-points, another state, with a net moment of 2.0 μB per formula unit, has a gap that is 0.19 eV narrower."]}, "run_times": {"this_property": ["HSE06 single point (40 atoms, 12 k-points, spin-polarised): 16 min on 16 vCPUs (AMD EPYC).", "HSE06 DFPT permittivity and Born charges with their ground state (40 atoms, 12 k-points, further k-points of its own for the field's response, spin-polarised): 14 min on 32 vCPUs (Intel Xeon).", "Together these used 12 vCPU-hours."]}}